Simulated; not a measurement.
{"film": "amorphous In–Zn oxide (In:Zn = 1:3)", "defect": "none", "method": "Plane-wave PAW DFT in VASP 6.6.1, with the potentials In_d, Ga_d_GW, Zn, O and H, at 450 eV, in a periodic amorphous cell of about 72 metal atoms, made self-consistent at the one k-point (¼, ¼, ¼). Each run begins with a rough one in PBEsol, which in a charged cell gives a BRMIX warning, as it starts from neutral atoms. Every run is a single point at a structure that r²SCAN relaxed in our DFT code, in a cell that a learned potential had quenched. r²SCAN and LAK are meta-GGAs, and HSE06 is a screened hybrid. A shift is a core electron's binding energy, as XPS sees it, less its element's mean in the perfect cell. An initial-state shift has no hole, and is that of the depth of r²SCAN's 1s level, for the metals too. A shift with the hole comes from the cost in total energy of taking an electron from one atom's O 1s, In 3d, Ga 2p or Zn 2p shell and out of the cell, while the valence electrons relax, without spin, and the atoms and the other core electrons are held. That cost less the 1s level's depth is set against its mean over eight O, or two atoms of that metal, drawn at random from the perfect cell, and the difference is added to the initial-state shift. So a cell's drawn atoms of one element have the same mean shift in every method, and the methods' agreement on the metals is partly by construction. The crystals were relaxed in r²SCAN in VASP, and then run likewise. In, Ga and Zn count as bonded to O within 2.65, 2.35 and 2.5 Å, and to H within 2.45, 2.2 and 2.25, and H to O within 1.3.", "film's_making": "The film is modelled by 7 cubic, periodic and stoichiometric cells of 153 atoms, with no surface and no hydrogen of their own. A learned potential cooled each from a melt, at 30 K/ps from 1,900 to 700 K, at no pressure. Most compositions were cooled more slowly, but those like this one then tend to crystallise. 3 more of this film's cells were dropped for beginning to crystallise. r²SCAN relaxed the cells to zero pressure, though a cube keeps a shear stress of about 1 GPa, and aged them: it put a vacancy (neutral, and +2) or a proton at each O, or a hydride beside each metal atom, relaxed, undid that and relaxed again, and kept any form that was over 0.04 eV lower with no O–O or metal–metal bond. A wider search can still find lower ones. A sputtered or ALD film isn't made so, and its structure may differ.", "known_errors": "An initial-state shift can have the wrong sign beside a defect: in our first 450 or so defects, r²SCAN's hole added 0.4 to 1.0 eV at a hydroxyl, and took 0.3 to 1.0 eV from a metal with trapped electrons, 0.2 ± 0.1 from a hydride's metal and 0.1 ± 0.2 from an O beside a vacancy. Beside a charged defect that was alone, with no free carriers, the shifts would be roughly 0.2 eV higher for each positive charge and lower for each negative one, which can be 100% of them, and that isn't added. The few drawn atoms leave the zero of the shifts with a hole unsure by about 0.04 eV, or 8% of a shift of 0.5 eV. In five defects' cells, a cutoff of 600 eV or four k-points moved r²SCAN's shifts by at most 0.01 eV, or 2% of their mean size. Between gases, such shifts were within about 5% of those of PySCF with all electrons, though each metal had only two or three gases. No larger cell was tried, and no second code has repeated a film.", "lab_check": "Against hydroxyls' measured O 1s shifts in eight crystalline hydroxides and oxyhydroxides, r²SCAN's were 14% (0.16 eV) off on average, mostly too small, which passes our bar of 25%. LAK's and HSE06's were 12% off. In amorphous InGaZnO₄, ZnGa₂O₄ and ZnAl₂O₄, seven separations of O 1s from a metal's line, less the same in that metal's own oxide, were 92% (0.23 eV) off in r²SCAN, which misses that bar, though the sources themselves scatter by 0.1 to 0.3 eV. The shifts of metal–metal bonds in GaSe and InSe had the right sign and were 33% too small, but are too few for a test. No shift at a vacancy or a hydride was checked.", "series": "XPS shifts: perfect cells of amorphous In–Zn oxide (In:Zn = 1:3)", "cell": {"name": "cell 4", "atoms": "In18 Zn54 O81", "side_Å": 12.36, "film's_density_g/cm³": 6.03}, "atoms": [{"line": "In 3d of atom 5", "neighbours": "O at 2.16, 2.18, 2.18, 2.20, 2.23 and 2.34 Å; nearest metal Zn at 3.03 Å", "initial-state_shift_in_r²SCAN_eV": -0.04, "shift_with_the_hole_eV": {"r²SCAN": -0.04, "LAK": -0.02, "HSE06": -0.04}}, {"line": "In 3d of atom 7", "neighbours": "O at 2.09, 2.12, 2.13, 2.14 and 2.15 Å; nearest metal Zn at 2.96 Å", "initial-state_shift_in_r²SCAN_eV": -0.28, "shift_with_the_hole_eV": {"r²SCAN": -0.27, "LAK": -0.29, "HSE06": -0.27}}, {"line": "Zn 2p of atom 20", "neighbours": "O at 1.98, 1.99, 2.00 and 2.01 Å; nearest metal Zn at 2.81 Å", "initial-state_shift_in_r²SCAN_eV": -0.27, "shift_with_the_hole_eV": {"r²SCAN": -0.28, "LAK": -0.27, "HSE06": -0.29}}, {"line": "Zn 2p of atom 63", "neighbours": "O at 1.94, 1.98, 1.99 and 2.08 Å; nearest metal Zn at 2.69 Å", "initial-state_shift_in_r²SCAN_eV": -0.15, "shift_with_the_hole_eV": {"r²SCAN": -0.14, "LAK": -0.15, "HSE06": -0.13}}, {"line": "O 1s of atom 73", "neighbours_(and_how_many_O_each_metal_has)": "Zn at 1.96 Å (4 O), Zn at 1.98 Å (4 O), In at 2.06 Å (5 O), Zn at 2.34 Å (5 O)", "initial-state_shift_in_r²SCAN_eV": 0.02, "shift_with_the_hole_eV": {"r²SCAN": -0.02, "LAK": -0.03, "HSE06": -0.02}}, {"line": "O 1s of atom 75", "neighbours_(and_how_many_O_each_metal_has)": "Zn at 1.88 Å (3 O), Zn at 2.06 Å (4 O), Zn at 2.06 Å (4 O), In at 2.19 Å (6 O)", "initial-state_shift_in_r²SCAN_eV": 0.18, "shift_with_the_hole_eV": {"r²SCAN": 0.17, "LAK": 0.16, "HSE06": 0.17}}, {"line": "O 1s of atom 85", "neighbours_(and_how_many_O_each_metal_has)": "Zn at 1.94 Å (4 O), Zn at 2.00 Å (4 O), In at 2.12 Å (6 O), In at 2.15 Å (6 O)", "initial-state_shift_in_r²SCAN_eV": 0.08, "shift_with_the_hole_eV": {"r²SCAN": 0.2, "LAK": 0.19, "HSE06": 0.2}}, {"line": "O 1s of atom 93", "neighbours_(and_how_many_O_each_metal_has)": "Zn at 1.91 Å (5 O), Zn at 1.99 Å (4 O), Zn at 2.05 Å (4 O), In at 2.11 Å (5 O)", "initial-state_shift_in_r²SCAN_eV": -0.15, "shift_with_the_hole_eV": {"r²SCAN": -0.1, "LAK": -0.12, "HSE06": -0.12}}, {"line": "O 1s of atom 118", "neighbours_(and_how_many_O_each_metal_has)": "Zn at 2.02 Å (4 O), Zn at 2.03 Å (4 O), Zn at 2.08 Å (4 O), In at 2.17 Å (6 O)", "initial-state_shift_in_r²SCAN_eV": 0.35, "shift_with_the_hole_eV": {"r²SCAN": 0.26, "LAK": 0.28, "HSE06": 0.26}}, {"line": "O 1s of atom 120", "neighbours_(and_how_many_O_each_metal_has)": "Zn at 1.99 Å (3 O), Zn at 2.02 Å (4 O), In at 2.13 Å (6 O), In at 2.30 Å (6 O)", "initial-state_shift_in_r²SCAN_eV": 0.48, "shift_with_the_hole_eV": {"r²SCAN": 0.39, "LAK": 0.41, "HSE06": 0.41}}, {"line": "O 1s of atom 129", "neighbours_(and_how_many_O_each_metal_has)": "Zn at 1.89 Å (4 O), Zn at 1.93 Å (4 O), Zn at 1.95 Å (4 O), Zn at 1.96 Å (4 O)", "initial-state_shift_in_r²SCAN_eV": -0.21, "shift_with_the_hole_eV": {"r²SCAN": -0.01, "LAK": -0.06, "HSE06": -0.07}}, {"line": "O 1s of atom 141", "neighbours_(and_how_many_O_each_metal_has)": "Zn at 2.04 Å (4 O), In at 2.15 Å (5 O), In at 2.18 Å (5 O), In at 2.26 Å (6 O)", "initial-state_shift_in_r²SCAN_eV": 0.7, "shift_with_the_hole_eV": {"r²SCAN": 0.57, "LAK": 0.62, "HSE06": 0.62}}], "initial-state_shifts_of_all_its_atoms_in_r²SCAN_eV": {"In": {"atoms": 18, "standard_deviation": 0.18, "least": -0.28, "most": 0.33, "mean_by_neighbours,_where_three_or_more_have_them": {"the 9 with 5 O": 0.02, "the 9 with 6 O": -0.02}}, "Zn": {"atoms": 54, "standard_deviation": 0.3, "least": -0.48, "most": 1.2, "mean_by_neighbours,_where_three_or_more_have_them": {"the 45 with 4 O": 0.02, "the 8 with 5 O": -0.24}}, "O": {"atoms": 81, "standard_deviation": 0.27, "least": -0.55, "most": 0.7, "mean_by_neighbours,_where_three_or_more_have_them": {"the 16 with In2Zn2": 0.04, "the 7 with In3Zn": 0.1, "the 34 with InZn3": 0.01, "the 3 with InZn4": 0.26, "the 14 with Zn4": -0.02}}}, "mean_binding_energy_of_O_1s_less_a_metal_line's,_less_the_same_in_its_crystalline_oxide_eV": {"In 3d, against In₂O₃": {"r²SCAN": 0.03, "LAK": 0.01, "HSE06": 0.01}, "Zn 2p, against ZnO": {"r²SCAN": -0.53, "LAK": -0.53, "HSE06": -0.49}}, "mean_seconds_for_one_hole_on_16_vCPUs,_with_the_last_two_starting_from_r²SCAN's_orbitals": {"the start in PBEsol": 170, "r²SCAN": 310, "LAK": 440, "HSE06": 1813}, "run_times": ["r²SCAN ground state, with core levels and field gradients, in VASP (153 atoms): 417 s on 16 vCPUs (AMD EPYC).", "single points with a core hole in r²SCAN, then LAK, then HSE06, in VASP, 12 runs (153 atoms): 1,925 to 3,910 s each on 16 vCPUs (AMD EPYC, Intel Xeon).", "LAK ground state, with core levels and field gradients, in VASP (153 atoms): 448 s on 16 vCPUs (AMD EPYC).", "HSE06 ground state, with core levels and field gradients, in VASP (153 atoms): 2,414 s on 16 vCPUs (AMD EPYC)."]}